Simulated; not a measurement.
{"formula": "Tb3CuSiSe7", "space_group": "P6_3", "property": "point defect", "of": {"defect": "Tb on Cu's site"}, "method": {"name": "r²SCAN supercell at one k-point, searched from several starting structures in PBEsol, corrected for its size, and set against HSE06's band edges, with the 4f electrons of Tb held in the core, as many as Tb³⁺ has", "program": "VASP 6.6.1, with our DFT code for the band edges and the permittivity, and pydefect 0.10.1 for the correction", "known_error": "This sort of defect wasn't checked systematically, but donors' levels deeper than 0.1 eV were 0.4 eV from measured ones on average, and anion vacancies' 0.6 eV; any level at which the 4f shell of Tb gains or loses an electron is missing, and so is any charge that needs one; formation energies were 0.5 eV off for Schottky and Frenkel pairs, nearly all in halides, and a like calculation of neutral oxygen vacancies was 0.8 eV off."}, "notes": ["Charges from +2 to −2 were calculated, in a supercell of 48 atoms whose images lie 10.3 Å apart. There, at one mean-value k-point, away from Γ, VASP relaxed 18 defect structures with PBEsol, and then, with r²SCAN, the best at each charge that the defect held. A relaxation stops, often at its first step in the second functional, once it is predicted to gain under 4 meV more in the first or 8 meV in the second, and that gain is counted. One that runs out of steps may have up to 50 meV left. The size correction (after Kumagai and Oba) uses a static permittivity of 15.8 to 17.4 by axis.", "Aligned by the mean electrostatic potential, HSE06's valence-band top lies 0.39 eV below r²SCAN's, and its conduction-band bottom 0.12 eV above r²SCAN's, whose gap is 1.84 eV with the supercell's settings. The 4f electrons of Tb are held in the core, so any band edge, level or trapping that they would bring is left out. Unless it is said below, a deep level stays put while those edges move, so its depth changes by that edge's shift.", "Only the nearest neighbours are listed, so longer bonds may be left out.", "The remaining notes are on the crystal's structure and ground state.", "Tb is calculated as trivalent, with its 4f electrons held in the core, so their moment and levels are left out. Its PAW file is pslibrary's, regenerated with an added f projector that was set by agreement with VASP.", "r²SCAN puts Cu's and Ag's filled d levels too high, so such a compound's gap is typically 0.6 to 1.1 eV too narrow, and can close."], "caution": "Some of these results are doubtful; see the notes after them.", "structure": {"cell": {"a": 10.329, "c": 6.017}, "sites": [["Tb", "6c", 0.1328, 0.3562, 0], ["Cu", "2a", 0, 0, 0.452], ["Si", "2b", "1/3", "2/3", 0.5903], ["Se", "2b", "1/3", "2/3", 0.2162], ["Se", "6c", 0.0985, 0.2595, 0.468], ["Se", "6c", 0.1017, 0.5794, 0.7425]], "relaxed_in": "r²SCAN", "starting_structure": "a calculated one from the Materials Project"}, "values": {"host_band_gap_eV": 2.35, "stable_charges": [2, 1], "further_charges_may_be_stable": true, "transition_levels": [{"charges": "+2/+1", "above_valence_band_eV": null, "below_conduction_band_eV": null}], "formation_energy_with_fermi_level_at_valence_band_top_eV": {"+2": -0.32, "+1": null}, "formation_energy_with_fermi_level_in_mid_gap_eV": 2.04, "growth_for_these_energies": {"favours_the_defect": "most", "chemical_potentials_from_elements_at_0_K_eV": {"Tb": -4.32, "Cu": -0.15}, "in_equilibrium_with": ["elemental Si", "solid Tb₂Se₃ (structure by analogy)", "solid SiSe₂ (structure by analogy)"]}, "opposite_growth": {"chemical_potentials_from_elements_at_0_K_eV": {"Tb": -5.5, "Cu": -0.42}, "in_equilibrium_with": ["solid Cu₃SiSe₄ from OQMD", "solid SiSe₂ (structure by analogy)", "solid Tb₈Se₁₅ from the Materials Project"], "adds_to_formation_energy_eV": 0.91}, "unpaired_electrons_outside_4f_shells": {"+2": 0, "+1": 1}}, "ground_state": {"method": "r²SCAN", "program": "our DFT code", "energy_above_hull_meV_per_atom": 0, "magnetic_order_without_4f_moments": "none"}, "notes_on_the_results": {"notes": ["It isn't known whether the defect can turn negative.", "At a charge of +2, it has 6 Se at 2.73 to 2.90 Å and 1 Cu at 2.76 Å, where Cu had 3 Se at 2.35 Å, and lies 1.2 Å off the site, and one Cu atom has moved 0.9 Å away from the defect's site. At a charge of +1 the defect has the localised electron. It is shared by two Tb, which close from 3.69 to 3.53 Å and hold 32% and 17% of its orbital.", "The following capture's numbers are only for information, and aren't settled, since the energy of one of its two charges isn't. At a charge of +1 the defect can capture a hole from the valence-band top, which frees 2.00 eV. The atoms then move, by 3.6 amu^½ Å in mass-weighted distance, and give 0.37 eV to phonons, so the emission peaks at 1.63 eV. Of that relaxation, 0.14 eV is the correction for the cell's size, mostly for the ions' polarisation beyond it. The motion and its forces are only those within the cell. By the forces that set off that motion, the phonons' mean energy is 17 meV, and so the Huang–Rhys factor is 21. That makes the band 0.19 eV wide at half its height in the cold, and 0.33 eV at 300 K. The two states' parabolas cross 1.8 eV up, which is the classical barrier to capture without light. Any error in HSE06's gap passes into these energies.", "These further numbers aren't settled. By r²SCAN's own states, at +2, +1, 0, −1 and −2, without the trapped one, (+1/0) lies 0.04 eV below the conduction-band bottom.", "At a charge of +1 the electron is loosely trapped. In our tests such ones came out up to 1.1 eV deeper than in HSE06, so that charge's energy and levels aren't settled. Whether a charge more negative than +1 is stable isn't known, since that turns on an energy that this method can't give.", "These numbers aren't settled, and are only for information. With the Fermi level at the valence-band top, the formation energy came out at 1.68 eV at a charge of +1, 4.00 eV or less at 0, 6.78 eV at −1 and 9.90 eV at −2. A bound isn't a run's energy, but that of the next charge with a weakly bound carrier added. A localised carrier's energy is from an orbital of the distorted cell without it, and moves with its band edge from r²SCAN to HSE06. Counted from the valence-band top, the runs put the level (+2/+1) at 2.00 eV.", "With the Fermi level less than 0.16 eV above the valence-band top its energy is below zero, so it would form until it had pushed the Fermi level back."]}, "run_times": {"this_property": ["Our DFT code, r²SCAN single point (24 atoms, 36 k-points): 37 s on 4 vCPUs (Intel Xeon).", "Our DFT code, HSE06 single point with band energies (24 atoms, 36 k-points, bands at 2 k-points): 7.5 min on 32 vCPUs (Intel Xeon).", "Our DFT code, r²SCAN single point with band energies (24 atoms, 45 k-points, bands at 4 k-points): 41 s on 4 vCPUs (Intel Xeon).", "Our DFT code, r²SCAN DFPT Γ-point phonons, permittivity and Born charges with their ground state (24 atoms, 45 k-points, 288-point k-mesh for the field's response in a reduced basis): 69 min on 16 vCPUs (AMD EPYC).", "pydefect, finite-size charge corrections, 21 runs: 2 to 4 s each on 4 vCPUs, summing to 49 s.", "Its runs, timed or not, include those on the perfect crystal, and any on an element, but not those behind its hull of competing phases."]}}